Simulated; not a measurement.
{"formula": "Cs2Li2CeS4", "space_group": "C2/m", "property": "band gap", "method": {"name": "HSE06, without phonons or spin–orbit coupling, but for the values that name the coupling", "program": "dft", "known_error": "In our three tests on gaps that end in an empty f level, HSE06 without spin–orbit coupling lay 0 to 1.1 eV above the measured optical gap."}, "notes": ["The change that spin–orbit coupling makes to the gap is from HSE06 made self-consistent with it.", "Coordinates of k are in the reciprocal axes of the conventional cell.", "The remaining notes are on the crystal's structure and ground state.", "r²SCAN leaves the 4f electron of trivalent Ce at the Fermi level, which can make an insulator a metal. A partly filled 4f shell has several states in r²SCAN, and a calculation can end in one that is up to 0.1 eV per atom above the lowest."], "caution": "The crystal's structure or ground state is in some doubt; see the notes after the results.", "structure": {"cell": {"a": 15.05, "b": 4.179, "c": 7.878, "beta": 108.66}, "sites": [["Cs", "4i", 0.1404, 0, 0.5626], ["Li", "4i", 0.3194, 0, 0.014], ["Ce", "2a", 0, 0, 0], ["S", "4i", 0.1897, 0, 0.145], ["S", "4i", 0.4818, 0, 0.2171]], "relaxed_in": "r²SCAN+rVV10", "starting_structure": "a calculated one from the Alexandria database"}, "values": {"band_gap_eV": 2.07, "gap_type": "indirect", "valence_top_at": "zone-boundary point k = (1, 0, −0.5)", "conduction_bottom_at": "zone-boundary point k = (0.5, 0.5, 0)", "least_direct_gap_eV": 2.34, "least_direct_gap_at": "zone-boundary point k = (1, 0, −0.5)", "band_gap_with_spin_orbit_eV": 1.97, "least_direct_gap_with_spin_orbit_eV": 2.2}, "ground_state": {"method": "r²SCAN+rVV10", "program": "dft", "energy_above_hull_meV_per_atom": 0, "band_gap_eV": 1.18, "magnetic_order": "none"}, "notes_on_the_results": {"notes": ["The remaining notes are on the crystal's structure and ground state.", "Its Ce comes out tetravalent, with no moment, which is doubtful in a compound without N, O, F or Cl: in our tests Ce was trivalent in all 30 such compounds that had a gap and a measured structure, though most of their formulas ask for that. So the real crystal, if it exists, may have moments on Ce, and then a narrower gap or none, whatever the method's usual error."]}, "run_times": {"this_property": ["HSE06 single point with band energies, 2 runs (9 atoms, bands at 4 k-points): 57 s (36 k-points) and 2.0 min (80 k-points) on 16 vCPUs (AMD EPYC).", "r²SCAN+SOC single point with band energies (9 atoms, 24 k-points, with a search for the band edges over many further k-points): 10 s on 16 vCPUs (AMD EPYC).", "HSE06+SOC single point with band energies (9 atoms, 36 k-points, bands at 1 k-point): 3.8 min on 16 vCPUs (AMD EPYC).", "r²SCAN single point, 2 runs (9 atoms): 10 s (48 k-points) and 13 s (200 k-points) on 4 vCPUs.", "r²SCAN single point with band energies, 2 runs (9 atoms, 48 k-points): 7 s (bands at 10 k-points) and 14 s (bands at 89 k-points) on 4 vCPUs (AMD EPYC).", "Together these used 1.9 vCPU-hours."]}}